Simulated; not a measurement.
{"formula": "BaAgInF6", "space_group": "P312", "property": "dielectric response", "method": {"name": "r²SCAN perturbation theory, at 0 K", "program": "dft"}, "notes": ["The indices and the reflectance, at normal incidence, hold well below the gap and above the vibrations, and the polarisability is by Clausius and Mossotti's relation. A single permittivity is a mean over directions, and the single index and the reflectance follow from the mean electronic permittivity. The principal indices are listed lowest first, and the birefringence is their spread.", "Tensors have x along a and y in the plane of a and b, and a Born tensor is that of the atom at its site's listed position, with a row for each direction of the field.", "The listed frequencies are harmonic, at Γ and transverse, with each degenerate set given once, and a negative one is imaginary. Stability away from Γ wasn't calculated.", "The remaining notes are on the crystal's structure and ground state.", "r²SCAN puts Cu's and Ag's filled d levels too high, so such a compound's gap is typically 1 to 2 eV too narrow, and can close."], "caution": "Some of these results are doubtful; see the notes after them.", "structure": {"cell": {"a": 5.957, "c": 5.416}, "sites": [["Ag", "1a", 0, 0, 0], ["Ba", "1d", "1/3", "2/3", 0.5], ["In", "1e", "2/3", "1/3", 0], ["F", "6l", 0.3793, 0.0431, 0.7828]], "relaxed_in": "r²SCAN", "starting_structure": "a calculated one from the Alexandria database"}, "values": {"static_permittivity": null, "electronic_permittivity": 2.23, "ionic_permittivity": null, "refractive_index": 1.49, "principal_refractive_indices": [1.47, 1.506, 1.506], "birefringence": 0.035, "reflectance_below_the_gap": 0.039, "electronic_polarisability_Å3_per_formula_unit": 11.6, "static_permittivity_tensor": null, "electronic_permittivity_tensor": [[2.27, 0, 0], [0, 2.27, 0], [0, 0, 2.16]], "born_charges_e": [{"site": "Ag", "mean": 1.26, "tensor": [[1.42, 0, 0], [0, 1.42, 0], [0, 0, 0.94]]}, {"site": "Ba", "mean": 2.66, "tensor": [[2.57, 0, 0], [0, 2.57, 0], [0, 0, 2.83]]}, {"site": "In", "mean": 3.06, "tensor": [[3.22, 0, 0], [0, 3.22, 0], [0, 0, 2.72]]}, {"site": "F", "mean": -1.16, "tensor": [[-1.13, -0.09, 0.11], [-0.1, -1.28, -0.42], [0.13, -0.43, -1.08]]}], "infrared_active_frequencies_cm-1": [-17, 66, 67, 98, 135, 160, 174, 197, 210, 244, 355, 422, 433], "permittivity_that_each_adds": null, "other_optical_frequencies_cm-1": [184, 289, 489], "highest_polar_longitudinal_frequency_cm-1": 484}, "ground_state": {"method": "r²SCAN", "program": "dft", "energy_above_hull_meV_per_atom": 64, "magnetic_order": "none"}, "notes_on_the_results": {"notes": ["The static permittivity is too unsure to count as a result. A polar vibration, at 17i cm⁻¹, is too near zero to tell whether the crystal would distort, since for such a vibration a real frequency under 23 cm⁻¹ can't be told from an imaginary one. From the electrons and the real vibrations alone, the static permittivity would be 6.97 in the plane of a and b and 5.95 along c, with a mean of 6.63. That leaves out a polar vibration that came out imaginary or at zero, so a real crystal's value may be far higher for a field along that vibration's dipole.", "The lowest optical vibration's kinetic energy is 50% F, 28% Ag and 14% In, and the highest one's 100% F."], "on_the_method": {"known_error": "In our tests against measurements, in r²SCAN, electronic permittivities under 5, in transition metals' compounds, were typically 10% off (4 crystals)."}}, "run_times": {"this_property": ["r²SCAN DFPT Γ-point phonons, permittivity and Born charges with their ground state (9 atoms, 96 k-points, further k-points of its own for the field's response): 42 s on 16 vCPUs (Intel Xeon)."]}}